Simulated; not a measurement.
{"what": "the O 1s and Si 2p XPS lines at a defect", "defect": "interstitial O", "place": "1.8 Å into the amorphous SiO₂ from interface 1, squeezed Si(001) under SiO₂", "stack": "SiO₂ on squeezed Si(001)", "model": "The clean cell has 208 atoms and is 10.7 × 10.7 Å in the plane. It repeats 18 Å of Si and 12 Å of amorphous SiO₂, with no vacuum. In the plane the Si is squeezed by 1.5% from r²SCAN's lattice constant (a = 5.444 Å), and the oxide with it. The film is one small, fully bonded network of about 2.2 g/cm³, which stands in for the glass. The channel's atoms with one, two and three bonds to O number 2, 5 and 2 at interface 1, and 2, 5 and 0 at interface 2. The cell has the bonds of a model of SiO₂ on Si(001). That is one of 48 networks that were annealed by switching bonds under a model of springs, with six H atoms on chosen sorts of site. The learned potential PET-MAD relaxed the lowest, and r²SCAN chose among eight for a low energy, a clean gap, a small field in the channel and a usual density. The cell was aged until 47 anneals and pushes with PET-MAD proposed nothing that r²SCAN put 0.01 eV lower. r²SCAN then relaxed its atoms and its period. A real interface has many local structures, and this is only one. The disorder of so small a cell leaves a built-in field of about 0.5 V/nm in the film, in HSE06, which shifts its levels with depth.", "method": "XPS binding energies by ΔSCF in VASP 6.6.1, with plane waves to 420 eV and PAW potentials, in the screened hybrid HSE06, the meta-GGA r²SCAN and the GGA PBEsol, each self-consistent. A binding energy is the total energy with one core electron taken from one atom, less the ground state's, with the atoms held. The valence electrons relax about the hole. The hole is spherical and has no spin, and the other core electrons are frozen, so there are no multiplets, spin–orbit splittings, satellites or widths. The structures were relaxed beforehand in our DFT code's HSE06. The runs have the one k-point (¼, ¼, ¼). The electron leaves the cell, and the hole's periodic images are removed by this study's own solution of Komsa and Pasquarello's model, with the layers' calculated optical permittivities. That leaves a lone hole at its nearest interface, with the thick layer on each side going on for ever, and with any layer of under 8.5 Å between them as it is. No layer has free carriers. The defect has the lowest form that a search found near its site, from starts that were built by rule or proposed by learned potentials. It's named as it was built, and its bonds show what it became. Only a few of the added and near atoms have a hole. Most near ones were picked for a bond to an added atom or for the largest change of their potential in our DFT code, so they aren't typical. Each charge has the spin that a search for lower electronic states found in our DFT code, and keeps it with the hole. Of the charges that stayed at the defect, those given are up to three that HSE06 has lowest as the Fermi level crosses the gap of Si, with the one at its top, and the neutral one of a bare O vacancy. None under −4 was tried, and those over +4 only for some impurities and added protons. The defect's own images are removed by that model too, with static permittivities, and its cell is lined up with the clean stack at the far atoms. The PAW files are H, O and Si_GW. VASP's warning from BRMIX comes once, as a charged cell's run starts from neutral atoms' densities, and is harmless there. Where mixing didn't settle, a run went on by direct minimisation, and any error from FEXCP is that first try's.", "known_errors": "Against measurements, this study's HSE06 values (r²SCAN's at metals) were off on average by 0.32 eV (28.4%) in 55 shifts of atoms at interfaces or defects (with the right sign in 50 of the 51 of 0.3 eV or more), 0.33 eV (12.1%) in 16 shifts between layers (with the right sign in 16 of the 16 of 0.3 eV or more) and 0.42 eV (42% of a typical shift of 1 eV) in 38 lines counted from another element's or from a metal's Fermi level. Our marks are 25% with nine right signs in ten for each of the first two groups, and 0.5 eV for the third. By those, the first misses. Without GeO₂'s values, whose miss led us to change Ge's PAW file, the first group was 0.29 eV (26.6%) off, and the first misses. 49 more measured values have no calculated one. A measured peak's assignment to a bonding is itself often inferred, and some were measured on another shell, as Ga's and Ge's 3d. Of the shifts in the first two groups, O's 12 were 0.50 eV (32.1%) off; Si's 36 were 0.20 eV (10.8%) off. As a test of the frozen core, HSE06's shifts between gas molecules were set against all-electron ΔSCF in PySCF: O 1s was, on average over 15 shifts, 0.02 eV (1%) off; Si 2p was, on average over 5 shifts, 0.26 eV (12%) too large. In r²SCAN, a cell of twice the area moved six shifts in three clean stacks by up to 0.04 eV (4% of a shift of 1 eV), and a 4 × 4 mesh of k-points by up to 0.01. A shift between two layers includes this model's interface dipole. Its error can only be judged from the band offsets, which have the functional's own error too. Over this study's defects the size checks average 0.02, 0.03 and 0.07 eV at charges 0, ±1 and ±2 (about 9, 3 and 6% of the initial-state changes), though far-reaching forms have none. At ±3 and ±4, where few have one, the correction for the defect's images averages 0.4 eV (25%). No higher charge has one, so those are the least sure. ", "notes": ["With the defect in charge −1, the added atom has displaced one of the stack's own, which leaves O198 as the interstitial, and the place and centre given are O198's; O198 lies 3.1 Å from its own site in the clean stack; 5 bonds beyond the defect's own atoms have formed or broken, so the changes include a rearrangement of the stack.", "An unpaired electron splits the lines of the atoms that it lies on, and the values are of the mean."], "conventions": "A shift is positive where the binding energy is higher, and counts from a layer's mean line in the clean stack: O 1s from that of the amorphous SiO₂ and Si 2p from that of the Si. A mean line is that of the layer's regular inner atoms, with their mean initial state and the mean screening of up to three of them. A shift's initial-state part is that of the core's Kohn–Sham level in the ground state, and its final-state part is the rest, which comes from how the hole is screened. Each binding energy is calculated as a difference from the same line in a gas, and put on an absolute scale by the measured O 1s at 539.9 eV in H₂O (as given in Huang, J. Chem. Theory Comput., 20, 7990, 2024) and Si 2p at 107.3 eV in SiH₄ (as given in Ozaki, arXiv:1607.05544, 2016). A shift uses no measured value. The valence edge of Si is its bulk's, at the layer's middle in the clean stack, in each functional's own bands, and a crystal's includes spin–orbit coupling. Its distance from this cell's last filled level is our DFT code's, with r²SCAN's for PBEsol. A measurement from the Fermi level is higher by that level's height over the edge. An IAO charge is an atom's charge in our DFT code's intrinsic atomic orbitals, in HSE06, without the hole. Atoms keep their numbers in the clean stack. A depth counts from the plane that divides two layers, which an interface's own atoms can lie on either side of. Both interfaces are squeezed Si(001) under SiO₂. Added atoms follow the last. A change is an atom's binding energy with the defect, less its own in the clean stack. Places in Å count from the defect's centre, with z across the layers. In the model of the images the defect is three Gaussian charges of either sign, at that centre and 4 Å above and below it, which add up to its own and are fitted to the far atoms' levels.", "mean_lines_of_the_clean_stack": [{"line": "Si 2p", "layer": "Si", "inner_atoms": 72, "of_which_a_hole_counts_in_the_mean": 1, "shift_eV": "the zero", "Si 2p binding energy from the valence edge of Si, eV": {"HSE06": 99.18, "r²SCAN": 99.31, "PBEsol": 99.63}, "standard_deviation_of_their_initial_state_shifts_in_PBEsol_eV": 0.08, "slope_of_the_layer's_initial_state_shifts_along_z_in_PBEsol_eV_per_nm": -0.03, "part of the line that is screening by the other layers, in the continuum model, eV": 0.02}, {"line": "Si 2p", "layer": "amorphous SiO₂", "inner_atoms": 17, "of_which_a_hole_counts_in_the_mean": 3, "shift_eV": {"HSE06": 4.2, "r²SCAN": 4.31, "PBEsol": 3.92}, "Si 2p binding energy from the valence edge of Si, eV": {"HSE06": 103.37, "r²SCAN": 103.62, "PBEsol": 103.55}, "standard_deviation_of_their_initial_state_shifts_in_PBEsol_eV": 0.21, "slope_of_the_layer's_initial_state_shifts_along_z_in_PBEsol_eV_per_nm": 0.63, "part of the line that is screening by the other layers, in the continuum model, eV": -0.21}, {"line": "O 1s", "layer": "amorphous SiO₂", "inner_atoms": 28, "of_which_a_hole_counts_in_the_mean": 3, "shift_eV": "the zero", "O 1s binding energy from the valence edge of Si, eV": {"HSE06": 532.43, "r²SCAN": 532.74, "PBEsol": 532.91}, "standard_deviation_of_their_initial_state_shifts_in_PBEsol_eV": 0.15, "slope_of_the_layer's_initial_state_shifts_along_z_in_PBEsol_eV_per_nm": 0.63, "part of the line that is screening by the other layers, in the continuum model, eV": -0.21}], "the_same_atoms_in_the_clean_stack": [{"atom": "Si137", "place": "4.4 Å into the amorphous SiO₂ from interface 1", "bonds_angstrom": {"O198": 1.609, "O153": 1.62, "O193": 1.621, "O201": 1.624}, "iao_charge": 1.85, "Si 2p shift, eV": {"HSE06": 4.18, "r²SCAN": 4.29, "PBEsol": 3.87}, "parts_of_PBEsol's_shift_eV": {"initial_state": 1.7, "final_state": 2.17}}, {"atom": "Si117", "place": "3.4 Å into the amorphous SiO₂ from interface 1", "bonds_angstrom": {"O198": 1.608, "O183": 1.609, "O206": 1.619, "O200": 1.626}, "iao_charge": 1.83, "Si 2p shift, eV": {"HSE06": 3.82, "r²SCAN": 3.93, "PBEsol": 3.54}, "parts_of_PBEsol's_shift_eV": {"initial_state": 1.42, "final_state": 2.12}}, {"atom": "O198", "place": "4.3 Å into the amorphous SiO₂ from interface 1", "bonds_angstrom": {"Si117": 1.608, "Si137": 1.609}, "bond_angles_degrees": [146], "iao_charge": -0.93, "O 1s shift, eV": {"HSE06": -0.28, "r²SCAN": -0.28, "PBEsol": -0.29}, "parts_of_PBEsol's_shift_eV": {"initial_state": -0.12, "final_state": -0.17}}], "with_the_defect": [{"charge": "−1", "net_spin_moment_mu_B": 1, "hirshfeld_spins_in_dft's_HSE06": {"Si103": 0.46}, "place": "1.8 Å into the amorphous SiO₂ from interface 1", "new_bonds_angstrom": {"Si105–O198": 1.71, "Si117–O209": 1.62, "Si125–O198": 1.6, "Si137–O209": 1.61}, "broken_bonds_angstrom": {"Si103–Si125": 3.32, "Si117–O198": 2.97, "Si137–O198": 3.31}, "atoms_with_a_hole": [{"atom": "O209", "which": "added, and now on one of the stack's own sites", "place": "4.1 Å into the amorphous SiO₂ from interface 1", "bonds_angstrom": {"Si137": 1.609, "Si117": 1.621}, "bond_angles_degrees": [157], "iao_charge": -0.93, "O 1s shift, eV": {"HSE06": -0.74, "r²SCAN": -0.71, "PBEsol": -0.7}, "parts_of_PBEsol's_shift_eV": {"initial_state": -0.47, "final_state": -0.23}}, {"atom": "Si137", "which": "bonded to the added O", "place": "4.7 Å into the amorphous SiO₂ from interface 1", "bonds_angstrom": {"O209": 1.609, "O201": 1.609, "O193": 1.612, "O153": 1.622}, "iao_charge": 1.84, "Si 2p shift, eV": {"HSE06": 3.59, "r²SCAN": 3.71, "PBEsol": 3.34}, "parts_of_PBEsol's_shift_eV": {"initial_state": 1.08, "final_state": 2.26}, "change_eV": {"HSE06": -0.6, "r²SCAN": -0.58, "PBEsol": -0.53}, "parts_of_PBEsol's_change_eV": {"initial_state": -0.62, "final_state": 0.09}}, {"atom": "Si117", "which": "bonded to the added O", "place": "3.4 Å into the amorphous SiO₂ from interface 1", "bonds_angstrom": {"O200": 1.614, "O183": 1.616, "O209": 1.621, "O206": 1.624}, "iao_charge": 1.83, "Si 2p shift, eV": {"HSE06": 3.23, "r²SCAN": 3.36, "PBEsol": 3.02}, "parts_of_PBEsol's_shift_eV": {"initial_state": 0.93, "final_state": 2.09}, "change_eV": {"HSE06": -0.59, "r²SCAN": -0.57, "PBEsol": -0.52}, "parts_of_PBEsol's_change_eV": {"initial_state": -0.49, "final_state": -0.03}}, {"atom": "O198", "which": "0.0 Å from the defect's centre", "place": "1.8 Å into the amorphous SiO₂ from interface 1", "bonds_angstrom": {"Si125": 1.605, "Si105": 1.709}, "bond_angles_degrees": [140], "iao_charge": -0.94, "O 1s shift, eV": {"HSE06": -2.25, "r²SCAN": -2.21, "PBEsol": -2.13}, "parts_of_PBEsol's_shift_eV": {"initial_state": -1.11, "final_state": -1.02}, "change_eV": {"HSE06": -1.96, "r²SCAN": -1.93, "PBEsol": -1.83}, "parts_of_PBEsol's_change_eV": {"initial_state": -1.0, "final_state": -0.83}}], "near_atoms_angstrom": {"O198": [0.0, 0.0, 0.0], "Si125": [0.86, -1.34, 0.19], "Si105": [-1.3, 0.6, -0.94], "O200": [-2.5, -0.13, -0.05], "O174": [-1.18, 2.18, -0.36], "O201": [1.02, -1.56, 1.79], "O191": [2.34, -1.07, -0.43], "O152": [0.22, -2.71, -0.43], "Si103": [-0.33, -0.54, -2.81], "O209": [-1.52, -1.03, 2.31], "Si117": [-2.53, 0.0, 1.55], "O206": [-2.16, 1.52, 1.98], "Si137": [-0.14, -1.57, 2.91], "Si135": [-1.51, 2.74, 1.11], "O196": [2.72, 1.43, -1.37], "Si131": [3.38, 0.16, -0.62], "O179": [2.13, 2.09, 2.05]}, "PBEsol's initial-state changes of the near atoms' lines, with no hole, eV": {"O198 1s": -1.0, "Si125 2p": -0.67, "Si105 2p": -0.19, "O200 1s": -0.88, "O174 1s": -0.75, "O201 1s": -0.75, "O191 1s": -0.55, "O152 1s": -0.4, "Si103 2p": -0.83, "Si117 2p": -0.49, "O206 1s": -0.52, "Si137 2p": -0.62, "Si135 2p": -0.51, "O196 1s": -0.36, "Si131 2p": -0.37, "O179 1s": -0.33}}], "agreement_of_the_functionals_on_the_changes": {"margin": 0.1, "all methods": {"on_each_atom's_sign": {"agree": 3, "disagree": 0}, "on_each_pair's_order": {"agree": 2, "disagree": 0, "too_close_to_tell": 1}}, "r²SCAN against HSE06": {"on_each_atom's_sign": {"agree": 3, "disagree": 0}, "on_each_pair's_order": {"agree": 2, "disagree": 0, "too_close_to_tell": 1}, "mean_difference": 0.0233, "mean_absolute_difference_as_percent_of_the_mean_size": 2.2, "mean_absolute_difference_in_changes_between_atoms_as_percent_of_their_mean_size": 0.7}, "PBEsol against HSE06": {"on_each_atom's_sign": {"agree": 3, "disagree": 0}, "on_each_pair's_order": {"agree": 2, "disagree": 0, "too_close_to_tell": 1}, "mean_difference": 0.09, "mean_absolute_difference_as_percent_of_the_mean_size": 8.6, "mean_absolute_difference_in_changes_between_atoms_as_percent_of_their_mean_size": 4.4}}, "median minutes for one hole on 32 CPUs, with each functional starting from the last one's orbitals": {"PBEsol": 2.3, "r²SCAN": 3.0, "HSE06": 12.2}, "run_times": ["single points of the ground state in VASP, in PBEsol, then r²SCAN, then HSE06, 2 runs (208 to 209 atoms): 1,296 to 3,038 s each on 32 vCPUs (AMD EPYC, Intel Xeon).", "single points with a core hole in VASP, in PBEsol, then r²SCAN, then HSE06, 14 runs (208 to 209 atoms): 728 to 2,393 s each on 32 vCPUs (AMD EPYC, Intel Xeon)."]}